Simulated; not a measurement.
{"formula": "C24H26CuO4", "space_group": "P-1", "property": "band gap", "method": {"name": "HSE06, without phonons or spin–orbit coupling", "program": "dft", "known_error": "In our tests on nine magnetic oxides of copper, HSE06's gap was always wider than the measured one, by 1.4 eV on average."}, "notes": ["Excitations within a partly filled d shell can absorb light far below this gap.", "Coordinates of k are in the reciprocal axes of the conventional cell.", "The remaining notes are on the crystal's structure and ground state.", "r²SCAN binds monovalent Cu in oxides too weakly against divalent Cu and the metal, by about 0.1 eV for each Cu atom in our test against measurement. So it makes Cu₂O unstable against CuO and Cu, though the real one is stable.", "r²SCAN+rVV10 can choose the wrong magnetic order, or give one to a crystal that really has none."], "caution": "The crystal's structure or ground state is in some doubt; see the notes after the results.", "values": {"band_gap_eV": 3.65, "gap_type": "direct", "valence_top_at": "zone-boundary point k = (0, 0.5, 0)", "conduction_bottom_at": "zone-boundary point k = (0, 0.5, 0)", "least_direct_gap_eV": 3.65, "sizes_of_the_largest_moments_within_atomic_spheres_μB": {"Cu": 0.72}}, "structure": {"cell": {"a": 4.783, "b": 9.755, "c": 11.566, "alpha": 112.25, "beta": 99.4, "gamma": 97.11}, "sites": [["Cu", "1a", 0, 0, 0], ["H", "2i", 0.0433, 0.2993, 0.2823], ["H", "2i", 0.0578, 0.3338, 0.1467], ["H", "2i", 0.0948, 0.8486, 0.2957], ["H", "2i", 0.1663, 0.5871, 0.1925], ["H", "2i", 0.1251, 0.9376, 0.7136], ["H", "2i", 0.22, 0.092, 0.5469], ["H", "2i", 0.1744, 0.7241, 0.0561], ["H", "2i", 0.2068, 0.7715, 0.6081], ["H", "2i", 0.3073, 0.5656, 0.9666], ["H", "2i", 0.4053, 0.5588, 0.6095], ["H", "2i", 0.4645, 0.2967, 0.5002], ["H", "2i", 0.4394, 0.9492, 0.6517], ["H", "2i", 0.48, 0.3013, 0.8806], ["C", "2i", 0.0109, 0.2393, 0.6807], ["C", "2i", 0.0263, 0.6128, 0.2595], ["C", "2i", 0.0786, 0.6651, 0.786], ["C", "2i", 0.1136, 0.5042, 0.7163], ["C", "2i", 0.1877, 0.2064, 0.5937], ["C", "2i", 0.2898, 0.4693, 0.6283], ["C", "2i", 0.3248, 0.3218, 0.5671], ["C", "2i", 0.3034, 0.8817, 0.6857], ["C", "2i", 0.3647, 0.7761, 0.8549], ["C", "2i", 0.3709, 0.685, 0.0321], ["C", "2i", 0.4869, 0.222, 0.0282], ["C", "2i", 0.48, 0.8723, 0.8015], ["O", "2i", 0.2366, 0.1434, 0.9638], ["O", "2i", 0.2726, 0.0385, 0.1538]], "relaxed_in": "r²SCAN+rVV10", "starting_structure": "a measured one from the Crystallography Open Database"}, "ground_state": {"method": "r²SCAN+rVV10", "program": "dft", "energy_above_hull_meV_per_atom": 160, "band_gap_eV": 1.75, "magnetic_order": "ferromagnetic", "kind_of_order_is_decided_in_this_method": false}, "notes_on_the_results": {"notes": ["Both edges belong to the minority spin.", "The conduction bands are as low at the zone-boundary point k = (0, 0, 0.5), to within 0.01 eV.", "The remaining notes are on the crystal's structure and ground state.", "Its volume ends 8% smaller than in the measured structure from which it began. The calculation leaves out thermal and zero-point expansion.", "The magnetic order is undecided, since the lowest states are too close to rank with confidence."]}, "run_times": {"this_property": ["HSE06 single point with band energies (55 atoms, 20 k-points, bands at 6 k-points, spin-polarised): 46 s on 32 vCPUs (AMD EPYC)."]}}